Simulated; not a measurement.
{"formula": "Ca3Ti2O7", "space_group": "I4/mmm", "property": "surface energy and band edges", "of": {"face": "(0 0 1)", "termination": "O, with Ca at 0.28 Å beneath it as cut"}, "method": {"name": "r²SCAN on a slab, with HSE06 for the band edges that are marked so", "program": "dft", "known_error": "In our tests on ten faces, ionisation energies were on average 0.4 eV off in HSE06 and 0.8 in r²SCAN, and up to 1.1 and 1.7 too low (MgO), and seven faces' affinities 0.3 and 0.4 eV off on average, and up to 0.9 and 1.2; the surface energy is untested."}, "notes": ["The cut breaks 13.6 Ca–O (2.24 Å) bonds per nm², for the two new faces together.", "The slab is bare and stoichiometric. A learned potential (PET-OMat) chose its cut and starting positions, from which r²SCAN relaxed it, with its middle held. A reconstruction may have been missed.", "The remaining notes are on the crystal's structure and ground state.", "The gap in r²SCAN is typically 20 to 30% too narrow, by our tests."], "structure": {"cell": {"a": 3.842, "c": 19.48}, "sites": [["Ca", "2a", 0, 0, 0], ["Ca", "4e", 0, 0, 0.1851], ["Ti", "4e", 0, 0, 0.3993], ["O", "2b", 0, 0, 0.5], ["O", "4e", 0, 0, 0.3003], ["O", "8g", 0, 0.5, 0.0987]], "relaxed_in": "r²SCAN", "starting_structure": "a guess, made by putting other elements into another crystal's structure, and relaxing or resizing it with learned potentials", "slab": {"atoms": 36, "thickness_A": 29.2, "surface_cell": {"a": 3.84, "b": 3.84, "gamma": 90.0}}}, "values": {"surface_energy_J_per_m2": 1.05, "ionisation_energy_eV": 4.81, "electron_affinity_eV": 2.51, "ionisation_energy_hse06_eV": 5.48, "electron_affinity_hse06_eV": 2.09, "gap_at_face_eV": 2.3, "tensile_surface_stress_averaged_over_directions_N_per_m": 1.4, "outer_atoms_move_out_from_slab_middle_A": {"O": -0.01}}, "ground_state": {"method": "r²SCAN", "program": "dft", "energy_above_hull_meV_per_atom": 47, "magnetic_order": "none"}, "notes_on_the_results": {"notes": ["Another cut of this face gives 1.09 J/m², as the mean of its two sides.", "The remaining notes are on the crystal's structure and ground state.", "Another structure of this formula, one from the Materials Project in space group Cmc2_1, lies 36 meV per atom below the crystal."]}, "run_times": {"this_property": ["The learned potential PET-OMat, first guess at the structure, which DFT may not use (12 atoms): 9 s on 4 vCPUs (AMD EPYC).", "The learned potential PET-OMat, screening and relaxations of candidate slabs, 4 runs (at most 128 atoms): from 60 s (1 face) to 12 min (14 faces) on 16 vCPUs, summing to 17 min.", "r²SCAN single point, 11 runs: from 9 s (12 atoms, 108 k-points) to 84 s (36 atoms, 36 k-points, cell with vacuum) on 4 vCPUs (Intel Xeon), summing to 7.1 min.", "r²SCAN single point, 4 runs (cell with vacuum): from 37 s (72 atoms, 12 k-points) to 67 s (144 atoms, 6 k-points) on 16 vCPUs, summing to 3.3 min.", "r²SCAN relaxation in a fixed cell, 8 runs (cell with vacuum): from 10 s (24 atoms, 25 k-points, 5 steps) to 1.7 min (144 atoms, 5 k-points, 9 steps) on 16 vCPUs, summing to 4.1 min.", "r²SCAN single point with band energies, 4 runs (cell with vacuum): from 12 s (36 atoms, 36 k-points, bands at 23 k-points) to 2.3 min (144 atoms, 6 k-points, bands at 15 k-points) on 16 vCPUs (AMD EPYC), summing to 4.3 min.", "r²SCAN single point with band energies, 2 runs (12 atoms, bands at 1 k-point): 6 s (64 k-points) and 7 s (72 k-points) on 4 vCPUs (Intel Xeon).", "HSE06 single point, 4 runs: from 12 s (12 atoms, 72 k-points) to 2.3 min (72 atoms, 4 k-points, cell with vacuum) on 16 vCPUs, summing to 3.3 min.", "Together these used 9.1 vCPU-hours.", "These runs were for 4 cuts of its faces together."]}}